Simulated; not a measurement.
{"formula": "K2CaGeCl6", "space_group": "R3", "property": "refractive index and optical absorption", "method": {"name": "r²SCAN+rVV10 by independent particles, moved to HSE06's gap, without excitons, local fields, phonons or spin–orbit coupling", "program": "dft", "known_error": "In our tests on 54 crystals with direct gaps over 1.2 eV, it missed the refractive index measured below the gap by 3% on average, while Abbe numbers were about a quarter too high, and absorption near the edge was often only half the measured."}, "notes": ["The onsets rest on HSE06's gap, which is too narrow in such halides, and leave out excitons, which lower a real edge and so take back part of that error. In our tests on five, that gap lay from 1.5 eV under the measured edge of absorption to 0.3 above it.", "Coordinates of k are in the reciprocal axes of the conventional cell.", "The remaining notes are on the crystal's structure and ground state.", "The gap of a halide in r²SCAN+rVV10 is typically 25 to 35% too narrow, by our tests."], "values": {"refractive_index_at_long_wavelengths": 1.79, "electronic_permittivity": 3.2, "refractive_index_at_589_nm": 1.83, "refractive_index_at_589_nm_by_polarisation": {"across c": 1.84, "along c": 1.82}, "birefringence_at_long_wavelengths": 0.019, "birefringence_at_589_nm": 0.02, "abbe_number": 25, "onset_of_direct_absorption_at_1_per_μm_eV": 4.86, "onset_above_band_gap_eV": 0.03, "onset_of_direct_absorption_at_10_per_μm_eV": 4.95, "direct_absorption_at_589_nm_per_μm": 0, "efficiency_of_an_ideal_solar_cell_0.5_μm_thick_by_direct_absorption_percent": 0.0}, "structure": {"cell": {"a": 7.398, "c": 17.772}, "sites": [["K", "3a", 0, 0, 0], ["K", "3a", 0, 0, 0.4977], ["Ca", "3a", 0, 0, 0.7307], ["Ge", "3a", 0, 0, 0.2302], ["Cl", "9b", 0.0829, 0.338, 0.308], ["Cl", "9b", 0.0871, 0.7418, 0.8096]], "relaxed_in": "r²SCAN+rVV10", "starting_structure": "a calculated one from the Alexandria database"}, "ground_state": {"method": "r²SCAN+rVV10", "program": "dft", "energy_above_hull_meV_per_atom": 56, "magnetic_order": "none"}, "notes_on_the_results": {"notes": ["Every transition is moved up by 0.65 eV, which makes the least direct gap 4.84 eV, as in HSE06. That is also its band gap, to within 0.02 eV.", "The transition across r²SCAN+rVV10's least direct gap, at the zone-boundary point k = (0, 0, 1.5), is allowed: its Kane energy 2|p|²/m is 1.26 eV, as a mean over polarisations (0.00 across c and 3.8 along c).", "The polarisations' onsets lie close together: their spread, from where one reaches 1 per μm to where all do, is 0.04 eV.", "Up to 12 eV, the mean ε₂, smoothed by 0.1 eV, has peaks of 5.0 at 5.4 eV, 4.4 at 7.4 eV, 3.2 at 8.3 eV and 3.9 at 10.1 eV."]}, "run_times": {"this_property": ["HSE06 single point with band energies (10 atoms, 3×3×3 k-mesh, bands at 3 k-points): 18 s on 16 vCPUs (AMD EPYC).", "r²SCAN+rVV10 single point with independent-particle optics (10 atoms, 4×4×4 k-mesh, 98 bands, k·p interpolation between the k-points): 51 s on 4 vCPUs (Intel Xeon).", "r²SCAN+rVV10 single point with independent-particle optics (10 atoms, 4×4×4 k-mesh, 1 k-point for the optics, 30 empty bands): 35 s on 4 vCPUs (Intel Xeon).", "Together these used 11 vCPU-minutes."]}}